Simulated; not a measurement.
{"series": "CH2CCH(CH2)O* → CH2CH(O)CCH* + H*, on the clean faces of conductors", "what_changes": "the face", "about": "These values are gathered from the members' own records, and the series may have further members that aren't given here. A pair of members is compared in the methods that have both. The methods disagree on it if two put it in opposite orders, each by more than any stated margin, and it's otherwise too close to tell if one is within that margin. Signs are counted likewise. A percentage is null where the mean size is within the margin. Agreement between methods doesn't show that they're right.", "quantities": [{"quantity": "the reaction's energy, in eV", "methods_and_checks": ["Plane-wave PAW DFT. rev-vdW-DF2 made the structures and vibrations, from starts that learned potentials proposed, and r²SCAN+rVV10, optB88-vdW and RPBE are single points on those structures. optB88-vdW is close kin to rev-vdW-DF2, so their agreement shows little, and RPBE has no dispersion, so it binds large fragments too weakly. A star marks what is adsorbed. Each fragment is alone in its cell on a clean face, where a film that grows is crowded and rough. Energies are electronic, with no zero-point energy unless they say so. Against 9 binding energies of H, O and small molecules on Ru, Rh and Ir, derived from measurements, the mean absolute error was 0.33 eV (29% of the mean size) in rev-vdW-DF2, 0.49 (43%) in r²SCAN+rVV10, 0.33 (29%) in optB88-vdW and 0.29 (25%) in RPBE. In rev-vdW-DF2, all of them were too strong. RPBE's error is mostly that of NH₃ and two alkanes, which it binds too weakly or not at all. In rev-vdW-DF2, 7 differences between them of over 0.2 eV (0.61 on average) were 25% off, and 100% had the right sign. So rev-vdW-DF2 missed our pass mark (0.2 eV and 25%, with differences under 50% off and 85% right in sign). Trends between faces are barely tested. No measured case had a halogen, a precursor or a large ligand, or was on Mo or a compound."], "members": [{"member": "Ir(100)", "rev-vdW-DF2": -0.34, "r²SCAN+rVV10": -0.52, "optB88-vdW": -0.25, "RPBE": -0.18}, {"member": "Rh(100)", "rev-vdW-DF2": -0.37, "r²SCAN+rVV10": -0.42, "optB88-vdW": -0.32, "RPBE": -0.3}], "agreement": {"margin": 0.05, "all methods but RPBE": {"on_each_member's_sign": {"agree": 2, "disagree": 0}, "on_each_pair's_order": {"agree": 0, "disagree": 1}}, "all methods": {"on_each_member's_sign": {"agree": 2, "disagree": 0}, "on_each_pair's_order": {"agree": 0, "disagree": 1}}, "r²SCAN+rVV10 against rev-vdW-DF2": {"on_each_member's_sign": {"agree": 2, "disagree": 0}, "on_each_pair's_order": {"agree": 0, "disagree": 0, "too_close_to_tell": 1}, "mean_difference": -0.115, "mean_absolute_difference_as_percent_of_the_mean_size": 32.4, "mean_absolute_difference_in_changes_between_members_as_percent_of_their_mean_size": null}, "optB88-vdW against rev-vdW-DF2": {"on_each_member's_sign": {"agree": 2, "disagree": 0}, "on_each_pair's_order": {"agree": 0, "disagree": 0, "too_close_to_tell": 1}, "mean_difference": 0.07, "mean_absolute_difference_as_percent_of_the_mean_size": 19.7, "mean_absolute_difference_in_changes_between_members_as_percent_of_their_mean_size": null}, "RPBE against rev-vdW-DF2": {"on_each_member's_sign": {"agree": 2, "disagree": 0}, "on_each_pair's_order": {"agree": 0, "disagree": 0, "too_close_to_tell": 1}, "mean_difference": 0.115, "mean_absolute_difference_as_percent_of_the_mean_size": 32.4, "mean_absolute_difference_in_changes_between_members_as_percent_of_their_mean_size": null}}}, {"quantity": "the barrier, as the rise from the reactants to the highest of them, the top and the products, in eV", "methods_and_checks": ["Plane-wave PAW DFT. rev-vdW-DF2 made the structures and vibrations, from starts that learned potentials proposed, and r²SCAN+rVV10, optB88-vdW and RPBE are single points on those structures. optB88-vdW is close kin to rev-vdW-DF2, so their agreement shows little, and RPBE has no dispersion, so it binds large fragments too weakly. A star marks what is adsorbed. Each fragment is alone in its cell on a clean face, where a film that grows is crowded and rough. Energies are electronic, with no zero-point energy unless they say so. Against 15 barriers of small molecules on Ru, Rh, Ir and NiAl, derived from measurements (three are those of functionals that match molecular beams, one of them RPBE), the mean absolute error was 0.41 eV (46% of the mean size) in rev-vdW-DF2, 0.50 (55%) in r²SCAN+rVV10, 0.35 (39%) in optB88-vdW and 0.16 (18%) in RPBE. On average rev-vdW-DF2 put the 7 from the gas 0.56 eV (77%) too low, the 5 splittings on the surface 0.29 eV (31%) too low and the 3 recombinations 0.28 eV (22%) too high. In rev-vdW-DF2, 29 differences between them of over 0.2 eV (0.87 on average) were 58% off, and 86% had the right sign. So rev-vdW-DF2 missed our pass mark (0.2 eV and 25%, with differences under 50% off and 85% right in sign). RPBE met it. Trends between faces are barely tested. No measured case had a halogen, a precursor or a large ligand, or was on Mo or a silicide."], "members": [{"member": "Ir(100)", "rev-vdW-DF2": 0.35, "r²SCAN+rVV10": 0.22, "optB88-vdW": 0.45, "RPBE": 0.5}, {"member": "Rh(100)", "rev-vdW-DF2": 0.28, "r²SCAN+rVV10": 0.28, "optB88-vdW": 0.34, "RPBE": 0.34}], "agreement": {"margin": 0.05, "all methods but RPBE": {"on_each_member's_sign": {"agree": 2, "disagree": 0}, "on_each_pair's_order": {"agree": 0, "disagree": 1}}, "all methods": {"on_each_member's_sign": {"agree": 2, "disagree": 0}, "on_each_pair's_order": {"agree": 0, "disagree": 1}}, "r²SCAN+rVV10 against rev-vdW-DF2": {"on_each_member's_sign": {"agree": 2, "disagree": 0}, "on_each_pair's_order": {"agree": 0, "disagree": 1}, "mean_difference": -0.065, "mean_absolute_difference_as_percent_of_the_mean_size": 20.6, "mean_absolute_difference_in_changes_between_members_as_percent_of_their_mean_size": 185.7}, "optB88-vdW against rev-vdW-DF2": {"on_each_member's_sign": {"agree": 2, "disagree": 0}, "on_each_pair's_order": {"agree": 1, "disagree": 0}, "mean_difference": 0.08, "mean_absolute_difference_as_percent_of_the_mean_size": 25.4, "mean_absolute_difference_in_changes_between_members_as_percent_of_their_mean_size": 57.1}, "RPBE against rev-vdW-DF2": {"on_each_member's_sign": {"agree": 2, "disagree": 0}, "on_each_pair's_order": {"agree": 1, "disagree": 0}, "mean_difference": 0.105, "mean_absolute_difference_as_percent_of_the_mean_size": 33.3, "mean_absolute_difference_in_changes_between_members_as_percent_of_their_mean_size": 128.6}}}]}